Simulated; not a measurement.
{"formula": "CaLa2Mg5", "space_group": "I4/mmm", "property": "Bader charges", "method": {"name": "r²SCAN, with Bader's analysis of the density", "program": "our DFT code", "known_error": "In our tests on over 100 crystals, our DFT code's and VASP's mean charges of an element differed by 0.01 e in the median, and by about 0.3 e at most, in perchlorates, where our DFT code's match a calculation with all the electrons."}, "notes": ["Sites are numbered by element in the order of the structure's list, and are given only where an element's atoms differ by 0.05 e or more.", "A Bader charge is not an oxidation state: in a salt it's usually smaller, and in an alloy it also counts how the atoms share the space.", "Our own script averages the atoms' charges, and gives any maximum of the density on a bond between two like atoms of a non-metal or metalloid to those atoms.", "Electrons between the atoms, as in an electride, count as an atom's unless the density has a maximum there."], "caution": "The crystal's structure or ground state is in some doubt; see the notes after the results.", "values": {"mean_charges_e": {"Ca": 1.16, "La": 0.61, "Mg": -0.48}, "charges_of_unlike_sites_e": {"Mg1": 0.12, "Mg2": -0.63}, "mean_basin_volumes_Å3": {"Ca": 17.2, "La": 32.5, "Mg": 29.8}}, "structure": {"cell": {"a": 5.189, "c": 17.169}, "sites": [["Ca", "2a", 0, 0, 0], ["La", "4e", 0, 0, 0.2609], ["Mg", "2b", 0, 0, 0.5], ["Mg", "8g", 0, 0.5, 0.1133]], "relaxed_in": "r²SCAN", "starting_structure": "a calculated one from the Alexandria database"}, "ground_state": {"method": "r²SCAN", "program": "our DFT code", "energy_above_hull_meV_per_atom": 63, "magnetic_order": "ferromagnetic", "kind_of_order_is_decided_in_this_method": false}, "repeats": [{"of": "Bader's analysis", "report": ["The program critic2 divided VASP's r²SCAN density of our DFT code's structure among the atoms by Bader's method.", "Bader charges, in e, as each element's mean: Ca +1.16, La +0.60 and Mg −0.47.", "Where an element's atoms differ, their charges by site are: Mg1 +0.07 and Mg2 −0.61."]}], "notes_on_the_results": {"notes": ["The remaining notes are on the crystal's structure and ground state.", "The magnetic order is undecided, since the lowest states are too close to rank with confidence. DFT often gives a metal weak moments that the real one lacks, so this one's may not be real."]}, "run_times": {"this_property": ["Our DFT code, r²SCAN single point with Bader charges (8 atoms, 392 k-points, spin-polarised): 44 s on 4 vCPUs (AMD EPYC)."]}}